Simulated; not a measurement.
{"material": "amorphous Si₀.₆Hf₀.₄O₁.₇₁N₀.₁₉ on 4H-SiC", "family": "amorphous insulators on GaN and silicon carbide", "design": {"channel": "4H-SiC", "host": "Si", "guest": "Hf", "share": 0.4, "nitrogen": 0.1}, "what": "band alignment of amorphous Si₀.₆Hf₀.₄O₁.₇₁N₀.₁₉ on 4H-SiC(0001)", "method": "The line-up is the mean of 10 stacks in r²SCAN, and the insulator's edges are the median of 6 vibrating cells in dielectric-dependent PBE0. All were quenched with the learned potential PET-MAD. The channel's edges are HSE06's, with spin–orbit coupling. The code is our DFT code, but for the channel's lattice and spin–orbit shift and the permittivity, which are VASP's. The interfaces are abrupt, with no interlayer. A stack has a gap if r²SCAN gives it over 0.3 eV at its one k-point. The others are averaged in, and the barriers are unsound if they are the majority. The optical permittivity is from r²SCAN in VASP.", "check_against_measurements": {"summary": "Barriers for holes were compared with 18 photoemission values from three groups, mostly of simple oxides on GaN. A change of insulator within one group's values was 0.63 eV off, against 1.03 eV for predicting no change, but among the metal oxides alone it was hardly better than predicting no change. Barriers for electrons failed the same check (1.6 eV off, no better than no change), and oxynitrides, the interface's own dipole and the other properties are unchecked.", "properties": {"barrier for holes": {"bar": "missed, with an error in a change of 0.63 eV, where 0.5 was allowed and predicting no change gives 1.03", "least_change_taken_as_resolved": "0.65 eV"}}, "failed": {"barrier for electrons": "an error in a change of 1.63 eV, against a bar of 0.50 and 1.60 for predicting no change"}}, "known_limit": "Against 12 measured cases on GaN and SiC, ten of this method's conduction edges were within about 0.8 eV, as often high as low. MgO's was about 3 eV too low, and that of an oxide of Al and Ti 1.5 eV too high. So a change in the barrier for electrons between insulators was no better than predicting none.", "caveats": ["By our own rule, a cell is partly crystallised if its cations' strongest Bragg peak is over half a perfect crystal's. Glassy ones have 0.15 to 0.4 of it, and some lie between.", "The hybrid's gaps of these glasses can miss those of real films by about 2 eV either way. Silica's is 9.9 eV against a measured 8.9 (Afanas'ev and Stesmans, 2000), and MgO's barriers on GaN are 2.3 eV for holes and 0.1 for electrons, against a measured 1.2 and 2.8 (Supardan and colleagues, 2019)."], "against_photoemission": "This very pair wasn't compared. In the check's SiO₂ on 4H-SiC, the insulator's conduction edge over the channel's valence edge is 0.13 eV above one group's measured value, and the barrier for holes is 0.88 eV above one group's measured value. Nitrogen moves the valence edge, and this design may miss by another amount.", "percent_of_stacks_with_a_gap": 100.0, "channel_gap_ev": 3.137, "values": {"electron_barrier_ev": 1.61, "hole_barrier_ev": 2.419, "insulator_gap_ev": 7.166, "density_g_cm3": 4.622, "optical_permittivity": 2.876}, "standard_errors_of_sampling": {"electron_barrier_ev": 0.15, "hole_barrier_ev": 0.167, "insulator_gap_ev": 0.206, "density_g_cm3": 0.092, "optical_permittivity": 0.042}, "partly_crystallised_but_counted_with_the_rest": {"stacks": "0 of 10", "cells_of_the_glass": "0 of 6"}, "definitions": "The barrier for holes is the channel's valence edge less the insulator's, and that for electrons is the insulator's conduction edge less the channel's. By our own rule, the glass's valence edge passes over one filled level for every 20 anions, which in oxides usually puts it 0.2 to 0.7 eV under the highest, and with nitrogen can put it further. Its conduction edge passes over up to as many empty levels that are spread over fewer than ten atoms.", "run_times": ["r²SCAN and HSE06 on the channel's crystal in our DFT code (8 atoms): 8 s on 16 vCPUs (Intel Xeon).", "melt, quench and vibrations of the glass with PET-MAD, 6 runs (110 atoms): 2,284 to 2,902 s each on 4 vCPUs (AMD EPYC).", "r²SCAN relaxation of the glass in our DFT code, 6 runs (110 atoms): 137 to 365 s each on 16 vCPUs (AMD EPYC, Intel Xeon).", "levels of the glass in our DFT code, once with HSE06 and twice with dielectric-dependent PBE0, 6 runs (110 atoms): 372 to 637 s each on 16 vCPUs (AMD EPYC, Intel Xeon).", "melt and quench of the insulator on the channel with PET-MAD, 10 runs (281 atoms): 1,074 to 1,912 s each on 16 vCPUs (AMD EPYC, Intel Xeon).", "r²SCAN relaxation of the stack in our DFT code, 10 runs (377 atoms): 269 to 599 s each on 16 vCPUs (AMD EPYC, Intel Xeon)."]}